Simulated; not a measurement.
{"formula": "HfTi4Al", "space_group": "Cmmm", "property": "electric field gradients and quadrupole couplings", "method": {"name": "r²SCAN", "program": "dft", "known_error": "In our tests on 74 crystals, none a known magnet or with a U, 83 quadrupole couplings lay typically 10% from the measured ones, but small ones can be far off, and in four salts with nearly degenerate d orbitals Fe's Mössbauer splittings were mostly 1.6 to 3 times too large."}, "notes": ["The gradients are for atoms at rest. Vzz is the tensor's principal value of largest size. A coupling is the size of eQVzz/h, for the isotope's tabulated quadrupole moment Q (Stone, IAEA, INDC(NDS)-0833, 2021). A site's number counts its element's sites in the structure's order.", "Spin–orbit coupling is left out, which can move the gradients at and beside Hf. In our tests it moved some heavy elements' by next to nothing, and Bi's in Bi₂Se₃ by over half.", "The gradients are those of the magnetic state, whose order, uneven filling of the orbitals or slight distortion can give a site a gradient or an asymmetry that the structure's symmetry forbids. Where it makes a site's atoms differ, the largest is given. An NQR line leaves out the hyperfine field of that order, which would split it."], "caution": "Some of these results are doubtful; see the notes after them.", "values": {"sites": {"Hf": {"Vzz_1e21_V_per_m2": 1.09, "asymmetry": 0.55, "isotope": "177Hf", "quadrupole_coupling_size_MHz": 89.2, "highest_NQR_line_MHz": 18.5}, "Ti1": {"Vzz_1e21_V_per_m2": -1.37, "asymmetry": 0.1, "isotope": "49Ti", "quadrupole_coupling_size_MHz": 8.18, "highest_NQR_line_MHz": 1.75}, "Ti2": {"Vzz_1e21_V_per_m2": -1.03, "asymmetry": 0.41, "isotope": "49Ti", "quadrupole_coupling_size_MHz": 6.17, "highest_NQR_line_MHz": 1.3}, "Al": {"Vzz_1e21_V_per_m2": 1.23, "asymmetry": 0.08, "Vzz_axis": "along b", "isotope": "27Al", "quadrupole_coupling_size_MHz": 4.36, "highest_NQR_line_MHz": 1.31}}}, "structure": {"cell": {"a": 4.161, "b": 12.388, "c": 4.125}, "sites": [["Hf", "2a", 0, 0, 0], ["Ti", "4i", 0, 0.3297, 0], ["Ti", "4j", 0, 0.1676, 0.5], ["Al", "2c", 0.5, 0, 0.5]], "relaxed_in": "r²SCAN", "starting_structure": "a calculated one from the Alexandria database"}, "ground_state": {"method": "r²SCAN", "program": "dft", "energy_above_hull_meV_per_atom": 68, "magnetic_order": "antiferromagnetic", "kind_of_order_is_decided_in_this_method": false}, "notes_on_the_results": {"notes": ["By Löwdin's projections, Al's p orbital along the axis of Vzz holds 0.90 electrons, and the two across it 0.93 each on average. These counts move charge from anions to cations, so they compare only between sites with like neighbours, and to about 0.03 electron. In our tests an imbalance of under 0.2 electron followed the gradient poorly.", "At Hf, Ti1 and Ti2, a coarser mesh of k-points may change the gradient by up to a quarter, or by 0.04 × 10²¹ V/m² where it is small.", "The remaining notes are on the crystal's structure and ground state.", "The magnetic order is undecided, since the lowest states are too close to rank with confidence. DFT often gives a metal weak moments that the real one lacks, so this one's may not be real."]}, "run_times": {"this_property": ["r²SCAN single point with electric field gradients, 2 runs (6 atoms, spin-polarised): 2.4 min (1,728 k-points) and 3.9 min (3,900 k-points) on 16 vCPUs (AMD EPYC).", "r²SCAN single point (6 atoms, 768 k-points, spin-polarised): 3.5 min on 4 vCPUs (AMD EPYC).", "Together these used 1.9 vCPU-hours."]}}